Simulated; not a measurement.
{"formula": "Na3LiTi2Si4O14·2H2O", "space_group": "C2/c", "property": "relaxed structure and formation energy", "method": {"name": "r²SCAN", "program": "dft", "known_error": "On oxides and halides in our tests, it missed measured formation enthalpies by 0.07 eV per atom and volumes by 1% on average. Its competing phases and elements may have used any of our builds. Put on one zero, their energies agreed within 0.13 meV per atom in nine of ten, but about one magnetic run in fifty ended in another state."}, "notes": ["The hull is built from a list of measured and predicted phases of these elements, in the same method. Most of those were relaxed by a learned potential and then loosely by DFT, which in a few left the potential's cell as it was.", "In our tests the cohesive energies of 22 transition metals missed by 0.4 eV per atom on average, and a compound carries its elements' errors in proportion.", "A label such as Na1 counts that element's sites, in the structure's order.", "Our list of phases has no other structure of this formula, so none was compared.", "In a wide-gap oxide of Ti, V, Nb, Ta, Mo or W, the gap in r²SCAN is typically 0 to 15% below the measured edge of absorption, by our tests."], "values": {"formation_energy_eV_per_atom": -2.552, "energy_above_hull_meV_per_atom": 0, "cohesive_energy_eV_per_atom": 5.47, "band_gap_eV": 4.11, "gap_is_direct": false, "least_direct_gap_eV": 4.12, "density_g_per_cm3": 2.85, "volume_Å3_per_atom": 10.58, "magnetic_order": "none", "dimensions_of_bonding": 3, "is_polar": false, "nearest_neighbours_Å": {"H–O": 0.97, "Si–O": 1.59, "Ti–O": 1.82, "Li–O": 2.0, "Na–O": 2.32}, "neighbours": {"Na1": "6 O (2 at 2.32, 2 at 2.53 and 2 at 2.57 Å)", "Na2": "8 O at 2.34 to 2.67 Å", "Li": "4 O (2 at 2.00 and 2 at 2.01 Å) [LiO₄ tetrahedron, angles 99 to 120°]", "Ti": "6 O at 1.82 to 2.14 Å [TiO₆ octahedron, uneven bonds, angles 78 to 101°]", "H1": "1 O at 0.97 Å, facing 1 O at 2.15 Å (O–H···O 171°)", "H2": "1 O at 0.98 Å, facing 1 O at 1.82 Å (O–H···O 172°)", "Si1 and Si2": "4 O at 1.59 to 1.66 Å [SiO₄ tetrahedron, angles 104 to 117°]", "O1": "1 Si at 1.59 Å, 2 Li at 2.00 and 2.01 Å and 1 Na at 2.53 Å", "O2": "2 H at 0.97 and 0.98 Å (106° apart) and 2 Na at 2.32 and 2.57 Å (Na–O–Na 95°)", "O3 and O8": "2 Si at 1.64 to 1.66 Å (136 to 139° apart) and 2 Na at 2.42 to 2.67 Å", "O4 and O7": "1 Si at 1.60 to 1.63 Å, 1 Ti at 1.87 to 1.95 Å (Si–O–Ti 145 to 148°) and 1 Na at 2.34 to 2.46 Å", "O5": "2 Ti at 1.82 and 1.91 Å (110° apart) and 1 Na at 2.41 Å", "O6": "1 Si at 1.62 Å, 2 Ti at 2.13 and 2.14 Å and 1 Na at 2.45 Å"}, "shortest_distances_of_other_pairs_Å": {"Li–Li": 2.61, "Li–Si": 3.0, "Si–Si": 3.05, "Na–Si": 3.06, "Ti–Ti": 3.06, "Na–Li": 3.13, "Na–Ti": 3.16, "Ti–Si": 3.34, "Na–Na": 3.6}, "lowest_mixture_of_other_formulas": [{"formula": "Na2Ti2Si2O9", "space_group": "Pbcn", "share_of_atoms": 0.5, "formation_energy_eV_per_atom": -3.009, "structure_is_from": "the Materials Project"}, {"formula": "NaLiSi2O5·2H2O", "space_group": "C2/c", "share_of_atoms": 0.5, "formation_energy_eV_per_atom": -2.094, "structure_is_from": "the Materials Project"}], "energy_above_that_mixture_meV_per_atom": -1}, "measured": ["Measured at an unlisted temperature: a = 28.583 Å, b = 8.600 Å, c = 5.219 Å and β = 91.03° (Merlino and Pasero, Zeitschrift für Kristallographie 193, 137, 1990; COD 9011492). The relaxed volume is 1.0% smaller. In the measured cell, the relaxed fractional coordinates put every atom but H within 0.06 Å of its measured place, and every H within 0.32 Å. A measured place of H is often rough, above all where it was found with X-rays, which hardly see H and put it too near the atom that it is bonded to.", "Measured: density 2.824 g/cm³ (lintisite, calculated from X-ray cell)."], "structure": {"cell": {"a": 28.466, "b": 8.567, "c": 5.206, "beta": 90.83}, "sites": [["Na", "4e", 0, 0.1453, 0.25], ["Na", "8f", 0.1653, 0.3117, 0.6154], ["Li", "4e", 0, 0.5104, 0.25], ["Ti", "8f", 0.1645, 0.0944, 0.1253], ["H", "8f", 0.0445, 0.1796, 0.7568], ["H", "8f", 0.0775, 0.0916, 0.5708], ["Si", "8f", 0.092, 0.4012, 0.0403], ["Si", "8f", 0.2363, 0.4072, 0.2083], ["O", "8f", 0.0371, 0.3724, 0.0181], ["O", "8f", 0.0447, 0.1023, 0.6206], ["O", "8f", 0.1099, 0.471, 0.3214], ["O", "8f", 0.1248, 0.249, 0.9892], ["O", "8f", 0.1357, 0.0713, 0.4333], ["O", "8f", 0.207, 0.0847, 0.7895], ["O", "8f", 0.2133, 0.2384, 0.2446], ["O", "8f", 0.2152, 0.4864, 0.9439]], "relaxed_in": "r²SCAN", "before_relaxation": {"source": "a measured one from the Crystallography Open Database", "space_group": "C2/c", "cell": {"a": 28.583, "b": 8.6, "c": 5.219, "beta": 91.03}, "sites": [["Na", "4e", 0, 0.1517, 0.25], ["Na", "8f", 0.1652, 0.3128, 0.6161], ["Li", "4e", 0, 0.5111, 0.25], ["Ti", "8f", 0.165, 0.095, 0.1243], ["H", "8f", 0.0449, 0.166, 0.701], ["H", "8f", 0.0736, 0.085, 0.601], ["Si", "8f", 0.0925, 0.4014, 0.0396], ["Si", "8f", 0.2363, 0.4076, 0.2097], ["O", "8f", 0.0377, 0.3739, 0.0189], ["O", "8f", 0.0449, 0.1031, 0.6178], ["O", "8f", 0.1102, 0.4735, 0.3184], ["O", "8f", 0.125, 0.2489, 0.9917], ["O", "8f", 0.1364, 0.0696, 0.4273], ["O", "8f", 0.2068, 0.0836, 0.7883], ["O", "8f", 0.2139, 0.2387, 0.2423], ["O", "8f", 0.2156, 0.4876, 0.9464]]}}, "notes_on_the_results": {"notes": ["DFT reaches this structure both by itself and after a learned potential has taken the relaxation's first steps. No distortion of lower symmetry was looked for, except any that an order of spins or orbitals brings, so the crystal may be unstable against one.", "Through its 6 O, Na1 shares edges with 2 Na and 1 Li, and corners with 2 Li and 2 Si. Through its 8 O, Na2 shares edges with 2 Na, 3 Ti and 4 Si, and corners with 3 Si. Through its 4 O, Li shares edges with 1 Na and 2 Li, and corners with 2 Na and 4 Si. Through its 6 O, Ti shares edges with 3 Na and 2 Ti, and corners with 4 Si. Through its 4 O, Si1 shares edges with 2 Na, and corners with 2 Na, 2 Li, 1 Ti and 2 Si (Si–O–Si 139°). Through its 4 O, Si2 shares edges with 2 Na, and corners with 2 Na, 3 Ti and 2 Si (Si–O–Si 136°).", "The formation energy is relative to bcc Na, bcc Li, ω-Ti (lower in r²SCAN than its usual form), H₂ molecules, diamond Si and O₂ molecules.", "The relaxed crystal is itself among the listed phases, one from the Materials Project, and the Materials Project or the COD lists a sample in its space group.", "No moments survive from a start with parallel spins.", "The band gap is indirect, from a point near k = (0.93, 0, −0.26) to a point near k = (0.5, 0.38, −0.31). At their nearest, the two edges' k-points lie 0.30 Å⁻¹ apart. The least direct gap lies at a point near k = (0.83, 0.04, −0.19). Here k is in the reciprocal axes of the conventional cell."]}, "run_times": {"relaxation_and_ground_state": ["The learned potential PET-MAD, first guess at the structure, which DFT may not use (60 atoms): 30 s on 4 vCPUs (AMD EPYC).", "r²SCAN single point, 3 runs (60 atoms): from 15 s (15 k-points, spin-polarised) to 19 s (60 k-points) on 16 vCPUs (AMD EPYC), summing to 52 s.", "r²SCAN relaxation, 2 runs (60 atoms): 20 s (12 k-points, 8 steps) and 23 s (18 k-points, 7 steps) on 16 vCPUs (AMD EPYC).", "r²SCAN single point with band energies, 2 runs (60 atoms, 18 k-points): 15 s (bands at 44 k-points) and 31 s (bands at 58 k-points) on 16 vCPUs (AMD EPYC).", "Together these used 40 vCPU-minutes."]}}